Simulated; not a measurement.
{"formula": "Al8SbAs7", "space_group": "F-43m", "property": "a dopant's or impurity's charge states, levels and formation energy", "of": {"defect": "Be on Al's site", "site": ["Al", "16e", 0.13, 0.13, 0.13]}, "series": ["Guests on Al's site in Al8SbAs7 (F-43m)", "Be on Al's site in different crystals"], "results": {"r²SCAN": {"method": {"name": "r²SCAN supercell at one k-point, searched from several starting structures in PBEsol, corrected for its size, and set against HSE06's band edges, with the energies of the states that are stable or nearly so from a larger supercell of 128 atoms at four k-points", "program": "VASP 6.6.1 for the supercells and the alignment of the band edges, and our DFT code for the host's permittivities, gap in HSE06 and competing phases, with our own scripts for the search, the relaxations and the size correction", "known_error": "As it's run here, 23 levels of single acceptors were 0.20 eV from measured ones on average, or 48% of their mean depth, and mostly too deep. It gave no value for 1 more, which may be the harder ones. The tests of the method as it's run here weren't blind: the calculation, and our rules for which values count, were refined after results on those cases had been seen, though nothing was fitted to them. With earlier builds and no larger supercell, a blind test missed our pass mark on 15 acceptors, whose depths were 0.20 eV from measured ones on average (75% of the mean depth), and mostly too large. Formation energies were checked only for 8 interstitial 3d metals in Si, and were 0.43 eV (16%) from measured ones on average, and mostly too low.", "formation_energies": "They are VASP's, all raised by 0.01 eV, which is our DFT code's difference from it on single points at a charge of −1, each with its own elements. That is because VASP's PAW files here are lighter."}, "values": {"host_band_gap_in_HSE06_eV": 1.65, "stable_charges": [0, -1], "transition_levels": [{"charges": "0/-1", "rests_on": "a hydrogen-like model with r²SCAN's band mass", "above_valence_band_eV": 0.08, "below_conduction_band_eV": 1.57, "kind": "shallow acceptor"}], "formation_energy_with_fermi_level_at_valence_band_top_eV": {"0": 1.11, "-1": 1.19}, "formation_energy_with_fermi_level_in_mid_gap_eV": 0.37, "growth_for_these_energies": {"favours_the_defect": "most", "chemical_potentials_from_elements_at_0_K_eV": {"Be": 0.0, "Al": -0.53}, "in_equilibrium_with": ["the phases into which the crystal would decompose, in its place", "elemental Be", "solid BeSb₂ (structure by analogy)", "solid AlSb from the Materials Project"]}}, "bader_charges": {"method": "Bader's partition of r²SCAN's density in our DFT code, on VASP's structures and spins, in units of e. They are usually much smaller than formal charges.", "by_the_cell's_charge": {"−1": {"guest": 1.56, "atom_that_it_replaces": 2.07, "nearest_neighbours": [{"element": "Sb", "count": 1, "mean_charge": -1.95, "in_the_perfect_crystal": -1.97}, {"element": "As", "count": 3, "mean_charge": -2.08, "in_the_perfect_crystal": -2.09}]}}}, "second_code": {"method": "Our DFT code repeated the stable states in r²SCAN as single points on VASP's structures and spins, with its own PAW files and its own energies of the elements. It then searched each for a lower electronic state, with the spin free and the atoms held. The structures, the band edges, any change in a larger supercell and any hydrogen-like estimate are taken from the first calculation, so those aren't checked.", "formation_energy_from_the_elements_in_mid_gap": {"VASP_eV": 0.89, "dft_eV": 0.89, "difference_as_percent": 1.0}, "search_by_charge": {"−1": "It found no state more than 0.05 eV lower."}}}, "HSE06": {"method": {"name": "HSE06 supercell at one k-point, with the atoms relaxed from where r²SCAN left them after a search in PBEsol, and corrected for its size, with r²SCAN's changes of energy in a larger supercell of 128 atoms at four k-points", "program": "Our DFT code, after the semilocal runs in VASP 6.6.1, with our own scripts for the search, the relaxations and the size correction", "known_error": "As it's run here, 22 levels of single acceptors were 0.12 eV from measured ones on average, or 29% of their mean depth. It gave no value for 2 more, which may be the harder ones. The tests of the method as it's run here weren't blind: the calculation, and our rules for which values count, were refined after results on those cases had been seen, though nothing was fitted to them."}, "values": {"host_band_gap_eV": 1.66, "stable_charges": [0, -1], "transition_levels": [{"charges": "0/-1", "above_valence_band_eV": 0.24, "below_conduction_band_eV": 1.42, "doubt": "Its hole may be widely spread, which in so small a cell makes it too deep"}]}}, "DD-RSH-CAM": {"method": {"name": "DD-RSH-CAM supercell at one k-point, with the atoms relaxed from where r²SCAN left them after a search in PBEsol, and corrected for its size, with r²SCAN's changes of energy in a larger supercell of 128 atoms at four k-points", "program": "Our DFT code, after the semilocal runs in VASP 6.6.1, with our own scripts for the search, the relaxations and the size correction", "known_error": "As it's run here, 20 levels of single acceptors were 0.53 eV from measured ones on average, or 122% of their mean depth, and mostly too deep. We count that as a miss. It gave no value for 4 more, which may be the harder ones. The tests of the method as it's run here weren't blind: the calculation, and our rules for which values count, were refined after results on those cases had been seen, though nothing was fitted to them."}, "values": {"host_band_gap_eV": 1.78, "stable_charges": [0, -1], "transition_levels": [{"charges": "0/-1", "above_valence_band_eV": 0.34, "below_conduction_band_eV": 1.45, "doubt": "Its hole may be widely spread, which in so small a cell makes it too deep"}]}}}, "agreement": "The functionals r²SCAN, HSE06 and DD-RSH-CAM agree that this defect can turn negative (an acceptor level), and that it is stable at a charge of 0 and −1. A level counts here however deep it is, and needn't dope the crystal. The one level that can be compared is (0/−1): r²SCAN, HSE06 and DD-RSH-CAM put it 5%, 14% and 19% of the way up their gaps, and differ by 14% of the gap. In r²SCAN it is taken as shallow, with a hydrogen-like model's depth. These results aren't independent: the hybrids start from r²SCAN's structures and spins, or from each other's, and try no other charge, and r²SCAN takes HSE06's band edges.", "formation_energy_from_the_elements_in_mid_gap": {"about": "The guest comes from its element at 0 K, and any atom that it replaces returns to its own, so no compound limits their chemical potentials. The Fermi level is in the middle of HSE06's gap, and each method has its own lowest charge there. The elements have r²SCAN's structures and magnetic orders in each method, but for weak moments and moves worth under 0.05 eV, and any change that r²SCAN found in a larger supercell is added in each. Unless it's noted otherwise, the r²SCAN and rev-vdW-DF2 values are VASP's, shifted by our DFT code's difference from it on single points in r²SCAN. The HSE06 value comes from the same code and supercells as its levels, with no dispersion forces. The rev-vdW-DF2 value comes from single points in VASP on r²SCAN's structures and spins, at each charge within 0.5 eV of the lowest in r²SCAN. HSE06's and rev-vdW-DF2's formation energies haven't been checked against measurements.", "r²SCAN": {"program": "VASP, shifted towards our DFT code", "charge": -1, "energy_eV": 0.89}, "HSE06": {"program": "our DFT code", "charge": -1, "energy_eV": 0.85, "by_charge_with_fermi_level_at_valence_band_top_eV": {"0": 1.44, "−1": 1.69}}, "rev-vdW-DF2": {"program": "VASP, shifted towards our DFT code", "charge": -1, "energy_eV": 0.68}, "agreement": {"on_the_sign": "they agree", "spread_eV": 0.21, "spread_as_percent_of_the_mean_size": 26}}, "explaining_quantities": {"about": "These are for the first supercell, and the charges that came out stable, except those whose energy is only an estimate. Each functional relaxes from the last one's structure, and stops once it's predicted to gain under 8 meV more (16 in r²SCAN, after its first step), so distances may be a few hundredths of an Å off its own minimum, or still the last one's. One k-point can split bonds that should be equal, by as much as 6% for a soft centre in a narrow gap, and so a splitting of that size doesn't show a real distortion. A guest's move off its site may be false too. Orbitals are Kohn–Sham ones at the supercell's one k-point, which misses the band edges, and count from that functional's own valence-band top with no correction for the cell's charge, so they aren't transition levels. The nearest atoms needn't all be bonded.", "host_band_edges_on_r²SCAN's_structure_with_the_mean_potentials_aligned": {"r²SCAN": {"valence_band_top_eV": 0.0, "conduction_band_bottom_eV": 1.37}, "HSE06": {"valence_band_top_eV": -0.25, "conduction_band_bottom_eV": 1.4}}, "host_static_permittivity_in_r²SCAN_principal_values": [10.5, 10.5, 10.5], "r²SCAN": {"moments_and_shares": "within VASP's atomic spheres", "nearest_atoms_of_the_replaced_atom_Å": {"As": [2.46, 2.46, 2.46], "Sb": [2.59]}, "by_charge": {"-1": {"nearest_atoms_Å": {"As": [2.3, 2.3, 2.31], "Sb": [2.42]}, "guest_off_its_site_Å": 0.02, "largest_move_of_a_host_atom_Å": 0.17, "the_cell's_moment_μB": 0, "highest_filled_orbital": {"eV": 0.0, "percent_on_the_guest": 4}, "lowest_empty_orbital": {"eV": 1.91, "percent_on_the_guest": 0}}}}, "HSE06": {"moments_and_shares": "Hirshfeld's and Voronoi's, in our DFT code", "nearest_atoms_of_the_replaced_atom_Å": {"As": [2.46, 2.46, 2.46], "Sb": [2.58]}, "by_charge": {"0": {"nearest_atoms_Å": {"As": [2.28, 2.28, 2.28], "Sb": [2.51]}, "guest_off_its_site_Å": 0.09, "largest_move_of_a_host_atom_Å": 0.17, "the_cell's_moment_μB": 1, "moment_on_the_guest_μB": 0.05, "highest_filled_orbital": {"eV": -0.1, "percent_on_the_guest": 3}, "lowest_empty_orbital": {"eV": 0.32, "percent_on_the_guest": 8}}, "-1": {"nearest_atoms_Å": {"As": [2.3, 2.3, 2.31], "Sb": [2.41]}, "guest_off_its_site_Å": 0.02, "largest_move_of_a_host_atom_Å": 0.18, "the_cell's_moment_μB": 0, "highest_filled_orbital": {"eV": -0.04, "percent_on_the_guest": 5}, "lowest_empty_orbital": {"eV": 2.21, "percent_on_the_guest": 1}}}}, "DD-RSH-CAM": {"moments_and_shares": "Hirshfeld's and Voronoi's, in our DFT code", "nearest_atoms_of_the_replaced_atom_Å": {"As": [2.46, 2.46, 2.46], "Sb": [2.58]}, "by_charge": {"0": {"nearest_atoms_Å": {"As": [2.28, 2.28, 2.28], "Sb": [2.51]}, "guest_off_its_site_Å": 0.09, "largest_move_of_a_host_atom_Å": 0.17, "the_cell's_moment_μB": 1, "moment_on_the_guest_μB": 0.05, "highest_filled_orbital": {"eV": -0.1, "percent_on_the_guest": 3}, "lowest_empty_orbital": {"eV": 0.51, "percent_on_the_guest": 7}}, "-1": {"nearest_atoms_Å": {"As": [2.3, 2.3, 2.31], "Sb": [2.41]}, "guest_off_its_site_Å": 0.02, "largest_move_of_a_host_atom_Å": 0.18, "the_cell's_moment_μB": 0, "highest_filled_orbital": {"eV": -0.04, "percent_on_the_guest": 5}, "lowest_empty_orbital": {"eV": 2.32, "percent_on_the_guest": 1}}}}}, "structure": {"host": {"relaxed_in": "r²SCAN", "relaxed_by": "our DFT code", "cell": {"a": 11.485}, "sites": [["Al", "16e", 0.13, 0.13, 0.13], ["Al", "16e", 0.6246, 0.6246, 0.6246], ["Sb", "4a", 0, 0, 0], ["As", "4b", 0.5, 0.5, 0.5], ["As", "24g", 0.5005, 0.25, 0.25]], "starting_structure": "an ordered model of a disordered alloy, made by putting other elements into a structure from the Materials Project or the Crystallography Open Database and relaxing it with the learned potential PET-OMat"}, "defect_in_r²SCAN": {"supercell_vectors_Å": [[0.0, 11.485, 0.0], [-11.485, 0.0, 0.0], [0.0, 0.0, 11.485]], "the_16_nearest_atoms_from_the_guest_by_charge_Å": {"-1": [["As", 1.3, -1.4, 1.27], ["As", -1.4, 1.3, 1.27], ["As", 1.28, 1.28, -1.42], ["Sb", -1.39, -1.39, -1.42], ["Al", -0.02, 2.72, 2.7], ["Al", 2.73, -0.02, 2.7], ["Al", 2.72, 2.72, -0.04], ["Al", -0.03, -2.88, 2.75], ["Al", -2.88, -0.03, 2.76], ["Al", -2.88, 2.78, -0.06], ["Al", 2.78, -2.88, -0.06], ["Al", -0.04, 2.77, -2.9], ["Al", 2.77, -0.04, -2.9], ["Al", -2.95, -2.95, -0.06], ["Al", -2.95, -0.03, -2.97], ["Al", -0.03, -2.95, -2.97]]}}}, "notes": {"on all the methods": ["Charges from +1 to −1 were calculated, in a supercell of 64 atoms whose images lie 11.5 Å apart. There, at one mean-value k-point, away from Γ, VASP relaxed 24 defect structures with PBEsol, and then, with r²SCAN, the best at each charge that the defect held. A relaxation stops, often at its first step in the second functional, once it is predicted to gain under 4 meV more in the first or 8 meV in the second (16 after its first step), and that gain is counted. One that runs out of steps may have up to 50 meV left. The size correction (after Kumagai and Oba) uses a static permittivity of 10.5. Of the structures in PBEsol, 4 began from random distortions on the reported site, at a charge of −1. Where PBEsol left other forms near the best there, the lowest few were relaxed in r²SCAN too. That stage found no clearly lower state that is counted. Each of two sites of Al had its own search through the charges. The numbers here are for the site Al1, on which the defect costs least in r²SCAN, to within 0.05 eV, at a charge of −1.", "The levels on the other site are only for information, and are from r²SCAN's energies in the first supercell, counted from HSE06's valence-band top. On Al2 it costs 0.13 eV more in mid-gap, and has (0/−1) shallow, about 0.078 eV from the valence-band top by a hydrogen-like model.", "Only the nearest neighbours are listed, so longer bonds may be left out.", "An element's sites are numbered in the order in which the structure lists them.", "Every value leaves out spin–orbit coupling, which in r²SCAN narrows the host's gap by 0.13 eV (9%).", "The host was relaxed with its symmetry kept. On a coarser k-mesh that both codes took, VASP's gap with the supercell's PAW files differs from our DFT code's in HSE06 by +0.020 eV (+1.2%), and in DD-RSH-CAM by +0.085 eV (+4.8%). The conduction-band bottom is set by our DFT code's gap, so depths below it from VASP's cells would change by as much against VASP's own.", "DD-RSH-CAM's share of exact exchange comes from the electronic permittivity in r²SCAN, and wasn't made self-consistent. Fitted to the screening in the random-phase approximation on r²SCAN's bands, its inverse range is 1.18 Å⁻¹.", "The search can still miss a lower structure. In 91 settled defects of a random sample, twelve further random starting structures at each charge that they held lowered the least energy at some Fermi level by over 0.1 eV in 11, in r²SCAN's first supercell. The median of those falls was 0.4 eV (17% of the gap), and the largest 1.9 eV. Counting unstable charges too, 27 of 424 states fell by over 0.1 eV. This record's values include no such further random structures.", "To scale any error here, 0.1 eV is 6% of this crystal's gap in HSE06. The tests and other runs of ours that the methods' notes cite mostly used earlier builds of the programs."], "on r²SCAN": ["Aligned by the mean electrostatic potential, HSE06's valence-band top lies 0.25 eV below r²SCAN's, and its conduction-band bottom 0.03 eV above r²SCAN's, whose gap is 1.37 eV with the supercell's settings. Unless it is said below, a deep level stays put while those edges move, so its depth changes by that edge's shift.", "With r²SCAN, VASP also relaxed the states that are stable or nearly so in a larger supercell, of 128 atoms whose images lie 16.2 Å apart, and corrected them likewise. That changed their energies by −0.01 eV at −1. In that cell they and the perfect crystal were last relaxed with four k-points in place of one, which by itself changed their energies by up to 0.01 eV. The results include those changes, while the structures are the first cell's. Any other charge takes the change of the nearest one that was repeated. Counting from the valence-band top, the first cell alone gave (0/−1) shallow, about 0.078 eV from the valence-band top by a hydrogen-like model.", "The level (0/−1) is shallow: no deeper state of its hole was found by a search that began in PBEsol, and a hydrogen-like model with a calculated band mass of 0.63 free-electron masses binds it by roughly 0.078 eV.", "At a charge of −1, it has 3 As at 2.30 Å and 1 Sb at 2.42 Å, where Al had 3 As at 2.46 Å and 1 Sb at 2.59 Å.", "These energies put the crystal 20 meV per atom above its competing phases of other formulas, which is within the functional's error, so it is taken as level with them, which narrows the chemical potentials' range or fixes them.", "With the Fermi level less than 0.46 eV below the conduction-band bottom its energy is below zero, so it would form until it had pushed the Fermi level back.", "The chemical potentials rest on energies at 0 K in r²SCAN, by our DFT code, of the elements, the host and any competing phases, each relaxed within its symmetry and searched for lower magnetic states in small cells. Those phases were picked from lists of known and predicted crystals by earlier calculations and learned potentials' estimates, so one may have been missed. Unmeasured cells that seem to be only the host with a little of the guest weren't counted.", "The potentials depend on a compound of which our lists have no measured structure. If it isn't really so stable, the defect would usually cost less."], "on HSE06": ["Our DFT code then relaxed the perfect cell and two of the defect's structures in HSE06, on the same lattice. The perfect cell's atoms moved by up to 0.01 Å, which gained 0.00 eV, and the defect's structures were given the same moves beforehand. The valence-band top and the gap of 1.66 eV are HSE06's by our DFT code for the crystal's own cell, whose atoms were relaxed likewise, but on a k-mesh and with its symmetry kept. That widened the gap by 0.01 eV.", "A carrier is widely spread in the hybrid. In so small a cell such a hole's exchange with itself and the size correction tend to make its level too deep, and it may really be shallow.", "At each structure's end our DFT code searched for a lower electronic state, with the net spin free. The atoms were held in that search, so it can miss a state that is lower only once they have moved. For the states that count it found none more than 0.03 eV lower.", "With r²SCAN, VASP also relaxed the states that are stable or nearly so in a larger supercell, of 128 atoms whose images lie 16.2 Å apart, and corrected them likewise. That changed their energies by −0.01 eV at −1. In that cell they and the perfect crystal were last relaxed with four k-points in place of one, which by itself changed their energies by up to 0.01 eV. HSE06 wasn't run in that cell, and its energies at those charges are given the same changes. Any other charge takes the change of the nearest one that was repeated.", "As the Fermi level rises through the gap, the defect's charge goes from 0 to −1. (0/−1) lies 0.24 eV above the valence-band top and 1.42 eV below the conduction-band bottom. No positive state was found to be stable in the gap.", "Counting from the valence-band top, the study from r²SCAN's energies, in HSE06's gap of 1.65 eV on r²SCAN's structure, has (0/−1) shallow, about 0.078 eV from the valence-band top by a hydrogen-like model.", "At a charge of −1, it has 3 As at 2.30 Å and 1 Sb at 2.41 Å, where Al had 3 As at 2.46 Å and 1 Sb at 2.58 Å. At a charge of 0, with one unpaired electron, it has 3 As at 2.28 Å and 1 Sb at 2.51 Å, where Al had 3 As at 2.46 Å and 1 Sb at 2.58 Å.", "The defect's own relaxation in HSE06 gained 0.03 eV at 0 and 0.01 eV at −1. At a charge of 0 a carrier has a wide orbital, which in so small a cell gains up to 0.09 eV too much by exchange with itself, so it may be bound that much less.", "The following capture's numbers are only for information, and aren't settled, since a carrier has a wide orbital, which so small a cell confines. At a charge of 0 the defect can capture an electron from the conduction-band bottom, which frees 1.42 eV. The atoms then move, by 0.9 amu^½ Å in mass-weighted distance, and give 0.14 eV to phonons, so the emission peaks at 1.28 eV. Of that relaxation, 0.02 eV is the correction for the cell's size, mostly for the ions' polarisation beyond it. The motion and its forces are only those within the cell. By the forces that set off that motion, the phonons' mean energy is 47 meV, and so the Huang–Rhys factor is 2.9. That makes the band 0.19 eV wide at half its height in the cold, and 0.22 eV at 300 K. The two states' parabolas cross 3.0 eV up, which is the classical barrier to capture without light. Any error in HSE06's gap passes into these energies."], "on DD-RSH-CAM": ["Our DFT code then relaxed the perfect cell and two of the defect's structures in DD-RSH-CAM, on the same lattice. The perfect cell's atoms moved by up to 0.01 Å, which gained 0.00 eV, and the defect's structures were given the same moves beforehand. The valence-band top and the gap of 1.78 eV are DD-RSH-CAM's by our DFT code for the crystal's own cell, whose atoms were relaxed likewise, but on a k-mesh and with its symmetry kept. That hardly changed the gap. DD-RSH-CAM's share of exact exchange falls from 100% at short range to 12% at long range, which is the inverse of the crystal's electronic permittivity, and is half way between at 0.4 Å.", "A carrier is widely spread in the hybrid. In so small a cell such a hole's exchange with itself and the size correction tend to make its level too deep, and it may really be shallow.", "At each structure's end our DFT code searched for a lower electronic state, with the net spin free. The atoms were held in that search, so it can miss a state that is lower only once they have moved. For the states that count it found none more than 0.03 eV lower.", "With r²SCAN, VASP also relaxed the states that are stable or nearly so in a larger supercell, of 128 atoms whose images lie 16.2 Å apart, and corrected them likewise. That changed their energies by −0.01 eV at −1. In that cell they and the perfect crystal were last relaxed with four k-points in place of one, which by itself changed their energies by up to 0.01 eV. DD-RSH-CAM wasn't run in that cell, and its energies at those charges are given the same changes. Any other charge takes the change of the nearest one that was repeated.", "As the Fermi level rises through the gap, the defect's charge goes from 0 to −1. (0/−1) lies 0.34 eV above the valence-band top and 1.45 eV below the conduction-band bottom. No positive state was found to be stable in the gap.", "Counting from the valence-band top, the study from r²SCAN's energies, in HSE06's gap of 1.7 eV, has (0/−1) shallow, about 0.078 eV from the valence-band top by a hydrogen-like model.", "At a charge of −1, it has 3 As at 2.30 Å and 1 Sb at 2.41 Å, where Al had 3 As at 2.46 Å and 1 Sb at 2.58 Å. At a charge of 0, with one unpaired electron, it has 3 As at 2.28 Å and 1 Sb at 2.51 Å, where Al had 3 As at 2.46 Å and 1 Sb at 2.58 Å.", "The defect's own relaxation in DD-RSH-CAM gained 0.02 eV at 0 and 0.01 eV at −1. At a charge of 0 a carrier has a wide orbital, which in so small a cell gains up to 0.19 eV too much by exchange with itself, so it may be bound that much less.", "The following capture's numbers are only for information, and aren't settled, since a carrier has a wide orbital, which so small a cell confines. At a charge of 0 the defect can capture an electron from the conduction-band bottom, which frees 1.45 eV. The atoms then move, by 0.9 amu^½ Å in mass-weighted distance, and give 0.13 eV to phonons, so the emission peaks at 1.31 eV. Of that relaxation, 0.02 eV is the correction for the cell's size, mostly for the ions' polarisation beyond it. The motion and its forces are only those within the cell. By the forces that set off that motion, the phonons' mean energy is 47 meV, and so the Huang–Rhys factor is 2.8. That makes the band 0.19 eV wide at half its height in the cold, and 0.22 eV at 300 K. The two states' parabolas cross 3.2 eV up, which is the classical barrier to capture without light. Any error in DD-RSH-CAM's gap passes into these energies."]}, "run_times": ["HSE06 single point, with a search for lower states, in our DFT code, 2 runs (64 atoms): 96 to 121 s each on 8 vCPUs (AMD EPYC, Intel Xeon).", "HSE06 relaxation, with a search for lower states, in our DFT code, 3 runs (64 atoms): 130 to 309 s each on 8 vCPUs (AMD EPYC, Intel Xeon).", "HSE06 band edges of the host in our DFT code (16 atoms): 17 s on 16 vCPUs (AMD EPYC).", "HSE06 relaxation of the host's own cell in our DFT code (16 atoms): 30 s on 8 vCPUs (AMD EPYC).", "HSE06 band edges of the host in our DFT code (16 atoms): 30 s on 8 vCPUs (AMD EPYC).", "DD-RSH-CAM single point, with a search for lower states, in our DFT code, 2 runs (64 atoms): 134 to 166 s each on 8 vCPUs (AMD EPYC, Intel Xeon).", "DD-RSH-CAM relaxation, with a search for lower states, in our DFT code, 3 runs (64 atoms): 114 to 1,082 s each on 8 vCPUs (AMD EPYC, Intel Xeon).", "DD-RSH-CAM band edges of the host in our DFT code (16 atoms): 21 s on 16 vCPUs (AMD EPYC).", "DD-RSH-CAM relaxation of the host's own cell in our DFT code (16 atoms): 45 s on 8 vCPUs (AMD EPYC).", "HSE06 single point of a reference in our DFT code, 2 runs (1 to 2 atoms): 11 to 12 s each on 8 vCPUs (AMD EPYC).", "r²SCAN single point, with a search for lower states, in our DFT code, 2 runs (64 atoms): 60 to 64 s each on 8 vCPUs (Intel Xeon).", "r²SCAN single point of a reference in our DFT code, 2 runs (1 to 2 atoms): 2 to 4 s each on 8 vCPUs (AMD EPYC)."]}